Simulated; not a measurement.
{"step": "hfac* → CF3C(O)CC(CF3)O* + H*", "abbreviations": {"hfac": "hexafluoroacetylacetonate, C5HO2F6"}, "face": "Cu(111)", "about": "Part of a network of reactions for the thermal atomic layer deposition of Cu on itself. The slab was cut from the crystal at rev-vdW-DF2's lattice (a = 3.608 Å), and is 6.2 Å thick, with its lowest 50% of atoms held. In rev-vdW-DF2's tests of this slab with Cl, CO and an adatom, a finer k-mesh than the energies' moved an energy of adsorption by up to 0.02 eV (1.4%), a wider cell (where the site was the same) by 0.03 eV (2.2%), and more held layers by 0.04 eV (3.0%), where the percentages are of those energies' mean size.", "method": "Plane-wave PAW DFT in our DFT code. rev-vdW-DF2 made the structures and vibrations, from starts that learned potentials proposed, and r²SCAN+rVV10, optB88-vdW and RPBE are single points on those structures. optB88-vdW is close kin to rev-vdW-DF2, so their agreement shows little, and RPBE has no dispersion, so it binds large fragments too weakly. A star marks what is adsorbed. Each fragment is alone in its cell on a clean face, where a film that grows is crowded and rough. Energies are electronic, with no zero-point energy unless they say so. The slab is Cu100, with its lowest 50 atoms held, in a cell of 1.41 nm² by 25 Å, with a dipole correction. Its k-mesh is 2×2 shifted for structures and 3×3 shifted for energies, which are extrapolated from a Gaussian smearing of 0.2 eV. Each energy had a search for lower electronic states. rev-vdW-DF2's also tested for a magnet, and the other methods have spin only where it found one. Wavenumbers are with the slab held still, so by the reduced mass the stretch of a bond to one of its atoms is too low, by up to about half where that atom is much the lighter. Reactants and products are each at their lowest found, and apart, from runs that aren't among those timed here. Atoms count as bonded within 1.22 times the sum of their covalent radii plus 0.1 Å, and hollows of different stacking aren't told apart.", "search": "The learned potential PET-MAD began 18 scans and 40 guesses with the bonds half made, and refined the lowest, which it also tried at 24 other places. Another learned potential climbed from 32 copies of the lowest tops. DFT tried 4 of the lowest paths, and a lower one may exist. Moves between sites and conformers are taken to be faster than the step. One calculator jumped between all these structures, which is the likely cause of any warning on its trajectory's energy.", "known_errors": ["Against 15 barriers of small molecules on Ru, Rh, Ir and NiAl, derived from measurements (three are those of functionals that match molecular beams, one of them RPBE), the mean absolute error was 0.41 eV (46% of the mean size) in rev-vdW-DF2, 0.50 (55%) in r²SCAN+rVV10, 0.35 (39%) in optB88-vdW and 0.16 (18%) in RPBE. On average rev-vdW-DF2 put the 7 from the gas 0.56 eV (77%) too low, the 5 splittings on the surface 0.29 eV (31%) too low and the 3 recombinations 0.28 eV (22%) too high. In rev-vdW-DF2, 29 differences between them of over 0.2 eV (0.87 on average) were 58% off, and 86% had the right sign. So rev-vdW-DF2 missed our pass mark (0.2 eV and 25%, with differences under 50% off and 85% right in sign). RPBE met it. Trends between faces are barely tested. No measured case had a halogen, a precursor or a large ligand, or was on Mo or a silicide.", "A random 162 steps were searched again on PET-MAD alone, about three times as hard and from another seed. In rev-vdW-DF2 its top was over 0.1 eV lower (about 14% of a typical barrier) in 24, and that much higher in 11. Only 10 of the lower ones were converged saddles that lead to the products, and those were at most 0.5 eV lower.", "As a test of the program alone, VASP made r²SCAN+rVV10 single points on the same structures for 1099 steps of smaller fragments without spin. Its barriers differed from our DFT code's by a mean 0.004 eV (0.6% of their mean size), and by at most 0.03."], "outcome": "The top is a saddle that was converged on DFT's forces, with a negative curvature along its mode. DFT relaxations from its two sides gave the structures before and after it. Those could stop at 0.05 eV/Å, so either may be a shelf and no true minimum.", "top_above_the_reactants_eV": {"rev-vdW-DF2": 1.15, "r²SCAN+rVV10": 1.15, "optB88-vdW": 1.26, "RPBE": 1.3, "range": "0.15 eV, 12% of their mean size (0.11 eV without RPBE)"}, "reaction_energy_eV": {"rev-vdW-DF2": 0.37, "r²SCAN+rVV10": 0.22, "optB88-vdW": 0.46, "RPBE": 0.62, "range": "0.40 eV, 96% of their mean size (0.24 eV without RPBE)", "signs": "agree"}, "rates": {"about": "By transition-state theory, at kT/h over the highest in free energy of the top and the two sides, with no tunnelling, diffusion or count of equivalent paths. Where two fragments meet, a constant is per site, and is to be multiplied by both coverages. The adsorbate's atoms vibrate harmonically on a rigid slab, with imaginary modes and those under 50 cm⁻¹ raised to that, which understates the entropy of what is loosely bound.", "°C": [200, 300, 400], "forward": {"rev-vdW-DF2_zero_point_change_to_the_top_eV": -0.19, "rev-vdW-DF2_prefactor_over_the_top_at_300_°C_per_s": "1.1e+12", "log10_rate_constant_per_s": {"rev-vdW-DF2": [1.7, 3.6, 4.9], "r²SCAN+rVV10": [1.8, 3.6, 4.9], "optB88-vdW": [0.6, 2.6, 4.1], "RPBE": [0.2, 2.3, 3.8], "range": [1.6, 1.3, 1.1], "range_without_RPBE": [1.2, 1.0, 0.8]}}, "backward": {"rev-vdW-DF2_zero_point_change_to_the_top_eV": -0.05, "rev-vdW-DF2_prefactor_over_the_top_at_300_°C_per_s": "1.1e+13", "log10_rate_constant_per_s": {"rev-vdW-DF2": [5.2, 6.7, 7.7], "r²SCAN+rVV10": [3.7, 5.3, 6.5], "optB88-vdW": [5.0, 6.5, 7.5], "RPBE": [6.3, 7.6, 8.4], "range": [2.6, 2.3, 1.9], "range_without_RPBE": [1.5, 1.4, 1.2]}}}, "in_rev-vdW-DF2": {"apart": {"hfac*": "O to 2 Cu (×2)", "H*": "H to 3 Cu", "CF3C(O)CC(CF3)O*": "O to 1 Cu (×2); C to 2 Cu"}, "along_the_path": {"before": {"eV_against_the_top_on_the_structures_mesh": -0.67, "parting_C3–H4_Å": 1.12, "bonded": "O to 1 Cu (×2)"}, "top": {"eV_against_the_top_on_the_structures_mesh": 0.0, "parting_C3–H4_Å": 1.7, "bonded": "O to 1 Cu (×2); C to 1 Cu; H to 2 Cu"}, "after": {"eV_against_the_top_on_the_structures_mesh": -0.73, "parting_C3–H4_Å": 3.02, "bonded": "O to 1 Cu (×2); C to 2 Cu; H to 3 Cu"}}, "at_the_top": {"bonds_to_the_slab_Å": {"O1–Cu(s)": [2.0], "C3–Cu(s)": [2.04], "H4–Cu(s)": [1.67, 1.83], "O6–Cu(s)": [1.99]}, "own_bonds_Å": {"O1–C2": 1.27, "C2–C3": 1.4, "C3–C5": 1.41, "C5–O6": 1.27, "C5–C7": 1.55, "C7–F8": 1.35, "C7–F9": 1.35, "C7–F10": 1.35, "C2–C11": 1.55, "C11–F12": 1.36, "C11–F13": 1.34, "C11–F14": 1.35}, "bader_charge_e": -1.03, "bader_charges_e": {"O1": -1.1, "C2": 0.83, "C3": -0.23, "C5": 0.82, "O6": -1.09, "C7": 1.77, "F8": -0.62, "F9": -0.63, "F10": -0.62, "C11": 1.77, "F12": -0.62, "F13": -0.61, "F14": -0.63}, "work_function_eV": {"clean": 5.04, "with_it": 5.61}, "d_band_centre_of_the_bonded_atoms_when_clean_eV": -2.45, "largest_move_of_a_slab_atom_Å": 0.1, "wavenumbers_cm-1": "842i 20 27 47 57 67 77 88 124 132 160 168 241 269 281 313 366 426 457 495 497 499 534 568 620 645 693 706 720 753 849 1064 1073 1095 1130 1136 1151 1153 1252 1341 1448 1476", "structure_Å": "O1 0.00 0.00 2.04; C2 0.71 0.89 2.61; C3 1.00 2.15 2.08; H4 -0.24 2.70 1.05; C5 1.41 3.36 2.68; O6 1.92 4.33 2.05; C7 1.04 3.75 4.13; F8 0.32 4.90 4.10; F9 0.28 2.83 4.76; F10 2.14 3.97 4.87; C11 1.44 0.33 3.86; F12 2.09 -0.81 3.49; F13 0.58 0.01 4.84; F14 2.37 1.17 4.35; Cu(s) -0.39 -0.10 0.09; Cu(s) 0.96 2.15 0.04; Cu(s) -1.65 2.18 0.00; Cu(s) 2.23 4.39 0.09"}}, "notes": ["Whatever has over nine atoms other than H is in a wider cell than the rest. Each energy is taken against its own cell's clean slab."], "run_times": ["a search for a fragment's poses with the learned potential PET-MAD (114 atoms): 952 s on 16 vCPUs (AMD EPYC).", "a search for a step's saddles with the learned potential PET-MAD (114 atoms): 3,010 s on 16 vCPUs (Intel Xeon).", "rev-vdW-DF2 search for a saddle and its ends in our DFT code, with the learned potential PET-MAD choosing the steps, 2 runs (114 atoms): 961 to 2,174 s each on 16 vCPUs (AMD EPYC).", "rev-vdW-DF2 relaxation of a slab in our DFT code (100 atoms): 52 s on 16 vCPUs (AMD EPYC).", "rev-vdW-DF2 single point on a slab in our DFT code, with a search for lower electronic states, 3 runs (100 to 114 atoms): 39 to 817 s each on 16 vCPUs (AMD EPYC, Intel Xeon).", "r²SCAN+rVV10 single point on a slab in our DFT code, with a search for lower electronic states, 2 runs (100 to 114 atoms): 264 to 903 s each on 16 vCPUs (AMD EPYC, Intel Xeon).", "optB88-vdW single point on a slab in our DFT code, with a search for lower electronic states, 2 runs (100 to 114 atoms): 99 to 194 s each on 16 vCPUs (AMD EPYC, Intel Xeon).", "RPBE single point on a slab in our DFT code, with a search for lower electronic states, 2 runs (100 to 114 atoms): 118 to 121 s each on 16 vCPUs (AMD EPYC, Intel Xeon).", "searches for saddles and their ends with a learned potential, and not DFT (114 atoms): 31 s on one shared H100.", "rev-vdW-DF2 force constants of an adsorbate by finite differences in our DFT code, 3 runs (114 atoms): 778 to 3,783 s each on 16 vCPUs (AMD EPYC, Intel Xeon)."]}